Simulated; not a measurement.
{"formula": "Sr2SI2", "space_group": "R-3m", "property": "effective masses", "method": {"name": "r²SCAN+rVV10 without spin–orbit coupling or phonons, as the bare bands' conductivity masses, averaged over each edge's carriers at 300 K", "program": "The DFT code and BoltzTraP2 26.3.1", "known_error": "In our tests against HSE06 with spin–orbit coupling, r²SCAN's mean masses were 8% off for the electrons of 12 semiconductors and 13% off for the holes of nine, which were mostly too light."}, "notes": ["A carrier's mass is the harmonic mean over directions.", "The distance to the next band is the least at one k-point, among the states within 0.1 eV of the edge.", "Spin–orbit coupling on its heavy atoms can change the masses markedly.", "Coordinates of k are in the reciprocal axes of the conventional cell.", "The remaining notes are on the crystal's structure and ground state.", "The gap in r²SCAN+rVV10 is typically 20 to 30% too narrow, by our tests.", "With spin–orbit coupling a gap in r²SCAN+rVV10 is usually too narrow, so it needn't be nearer the real one than the gap without."], "structure": {"cell": {"a": 4.46, "c": 32.003}, "sites": [["Sr", "6c", 0, 0, 0.3857], ["S", "3a", 0, 0, 0], ["I", "6c", 0, 0, 0.2199]], "relaxed_in": "r²SCAN+rVV10", "starting_structure": "a calculated one from the Alexandria database"}, "values": {"electron_mass_mₑ": 0.8, "electron_masses_by_direction_mₑ": {"in the ab plane": 0.54, "along c": 45}, "electron_density_of_states_mass_mₑ": 3.2, "effective_density_of_conduction_states_at_300_K_per_cm3": 1.4e+20, "conduction_bottom_at": "zone-boundary point k = (0.5, 0, 0.5)", "distance_to_the_next_conduction_band_eV": 1.67, "hole_mass_mₑ": 1.3, "hole_masses_by_direction_mₑ": {"in the ab plane": 1.5, "along c": 1.1}, "hole_density_of_states_mass_mₑ": 1.8, "effective_density_of_valence_states_at_300_K_per_cm3": 5.9e+19, "valence_top_at": "Γ", "distance_to_the_next_valence_band_eV": 0.0}, "ground_state": {"method": "r²SCAN+rVV10", "program": "dft", "energy_above_hull_meV_per_atom": 42, "magnetic_order": "none"}, "run_times": {"this_property": ["r²SCAN+rVV10 single point with band energies, 2 runs (5 atoms, 50 k-points): 7 s (bands at 48 k-points) and 8 s (bands at 24 k-points) on 4 vCPUs (Intel Xeon).", "r²SCAN+rVV10 single point with band energies, 4 runs (5 atoms, 50 k-points): from 6 s (bands at 251 k-points) to 15 s (bands at 320 k-points) on 16 vCPUs (Intel Xeon), summing to 35 s.", "BoltzTraP2, band interpolation and Boltzmann transport (5 atoms, 6 bands, 523 irreducible k-points): 24 s on 4 vCPUs (AMD EPYC).", "Together these used 12 vCPU-minutes."]}}